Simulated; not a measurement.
{"formula": "Y2Mo4O15", "space_group": "P2_1/c", "property": "point defect", "of": {"defect": "Y on Mo's site", "site": ["Mo", "4e", 0.1196, 0.0962, 0.1551]}, "method": {"name": "r²SCAN supercell at one k-point, searched from several starting structures in PBEsol, corrected for its size, and set against HSE06's band edges", "program": "VASP 6.6.1, with our DFT code for the band edges and the permittivity, and pydefect 0.10.1 for the correction"}, "notes": ["The remaining notes are on the crystal's structure and ground state.", "In a wide-gap oxide of Ti, V, Nb, Ta, Mo or W, the gap in r²SCAN is typically 0 to 15% below the measured edge of absorption, by our tests."], "caution": "Some of these results are doubtful; see the notes after them.", "values": {"stable_charges": null, "transition_levels": null, "formation_energy_with_fermi_level_at_valence_band_top_eV": null, "formation_energy_with_fermi_level_in_mid_gap_eV": null}, "structure": {"cell": {"a": 6.818, "b": 9.605, "c": 10.587, "beta": 105.27}, "sites": [["Y", "4e", 0.2892, 0.0231, 0.7246], ["Mo", "4e", 0.1196, 0.0962, 0.1551], ["Mo", "4e", 0.4195, 0.7435, 0.9893], ["O", "2a", 0, 0, 0], ["O", "4e", 0.0523, 0.0292, 0.2914], ["O", "4e", 0.1108, 0.2227, 0.6461], ["O", "4e", 0.2557, 0.6352, 0.3843], ["O", "4e", 0.2814, 0.6529, 0.0821], ["O", "4e", 0.3767, 0.0567, 0.1812], ["O", "4e", 0.3802, 0.168, 0.9006], ["O", "4e", 0.4791, 0.1266, 0.6039]], "relaxed_in": "r²SCAN", "starting_structure": "a measured one from the Crystallography Open Database"}, "ground_state": {"method": "r²SCAN", "program": "our DFT code", "energy_above_hull_meV_per_atom": 0, "magnetic_order": "none"}, "notes_on_the_results": {"notes": ["Charges from +3 to −3 were calculated, in a supercell of 84 atoms whose images lie 11.0 Å apart. There, at one mean-value k-point, away from Γ, VASP relaxed 24 defect structures with PBEsol, and then, with r²SCAN, the best at each charge that the defect held. A relaxation stops, often at its first step in the second functional, once it is predicted to gain under 4 meV more in the first or 8 meV in the second, and that gain is counted. One that runs out of steps may have up to 50 meV left. The size correction (after Kumagai and Oba) uses a static permittivity of 8.0 to 9.1 by axis. Of two sites it is on the one that is lowest at a charge of −3, by 1.01 eV in PBEsol. Its other charges were started only there, and on another site its levels may differ.", "The band edges are HSE06's, by our DFT code, 4.8 eV apart. Aligned by the mean electrostatic potential, HSE06's valence-band top lies 0.69 eV below r²SCAN's, and its conduction-band bottom 0.35 eV above r²SCAN's, whose gap is 3.76 eV with the supercell's settings. Unless it is said below, a deep level stays put while those edges move, so its depth changes by that edge's shift.", "The defect's levels aren't settled, since at a charge of −1 a run didn't finish or didn't settle, and at a charge of +3 the whole cell rearranged. Started from the same rearrangement, the perfect supercell gains nothing that matters in PBEsol, so the rearrangement is the defect's own, and reaches too far for this cell.", "The study goes on without counting those runs of the defect, so none of the numbers below is settled. As the Fermi level rises through the gap, the defect's charge goes from +2 to +1, then 0, then −1, then −2, then −3. (+2/+1) lies 1.91 eV above the valence-band top and 2.89 eV below the conduction-band bottom. (+1/0) lies 1.96 eV above the valence-band top and 2.84 eV below the conduction-band bottom. (0/−1) lies 2.49 eV above the valence-band top and 2.31 eV below the conduction-band bottom. (−1/−2) lies 3.14 eV above the valence-band top and 1.66 eV below the conduction-band bottom. (−2/−3) lies 3.41 eV above the valence-band top and 1.39 eV below the conduction-band bottom.", "At a charge of −3, it has 4 O at 2.05 to 2.25 Å, where Mo had 4 O at 1.74 to 1.87 Å, and one O atom has moved 0.8 Å away from the defect's site. At a charge of −2, with one unpaired electron and 80% of the atoms' spin on one O, it has 4 O at 2.03 to 2.21 Å, where Mo had 4 O at 1.74 to 1.87 Å, and 2 O atoms have moved 0.6 to 0.7 Å away from the defect's site. At a charge of −1, it has 5 O at 2.02 to 2.40 Å, where Mo had 5 O at 1.74 to 2.51 Å, and 3 O atoms have moved 0.8 to 1.0 Å off their sites, and two O have formed a bond of 1.52 Å. At a charge of 0, with one unpaired electron and 86% of the atoms' spin on two O, it has 5 O at 1.97 to 2.29 Å, where Mo had 4 O at 1.74 to 1.87 Å, and lies 0.6 Å off the site, and 2 O atoms have moved 0.9 to 1.0 Å off their sites, and two O have formed a bond of 1.34 Å. At a charge of +1, it has 5 O at 2.12 to 2.32 Å, where Mo had 5 O at 1.74 to 2.51 Å, and lies 0.7 Å off the site, and 2 O atoms have moved 1.2 to 1.3 Å off their sites, and two O have formed a bond of 1.45 Å.", "Formation energy, not settled: 6.52 eV with the Fermi level in mid-gap (2.65 eV at the valence-band top and 1.15 eV at the conduction-band bottom), under the conditions of growth that favour the defect most, with chemical potentials, counted from the elements at 0 K, of −9.04 eV for Y and −5.04 eV for Mo, in equilibrium with O₂ gas at 1000 K and 1 bar and solid Y₂Mo₃O₁₂ (structure by analogy). Under the conditions that favour it least, it costs 0.85 eV more.", "At a charge of −1 the defect can capture a hole from the valence-band top, which frees 2.49 eV. Its luminescence isn't settled, since its levels aren't, so these numbers are only for information. The atoms then move, by 14.7 amu^½ Å in mass-weighted distance, and give 1.21 eV to phonons, so the emission peaks at 1.28 eV. Of that relaxation, 0.29 eV is the correction for the cell's size, mostly for the ions' polarisation beyond it. The motion and its forces are only those within the cell. By the forces that set off that motion, the phonons' mean energy is 51 meV, and so the Huang–Rhys factor is 24. That makes the band 0.58 eV wide at half its height in the cold, and 0.67 eV at 300 K. The two states' parabolas cross 0.34 eV up, which is the classical barrier to capture without light. Any error in HSE06's gap passes into these energies.", "At a charge of +3 and −1 at least one starting structure didn't settle, or rearranged the whole cell, and is left out. The spin isn't settled, since with two unpaired electrons the charge of +1 lies only about 0.07 eV higher than with none.", "These further numbers aren't settled. Another state at a charge of +3 isn't counted, since the whole cell rearranged. If it is counted, then by r²SCAN's own states, at +3, +2, +1, 0, −1, −2 and −3, (+3/+2) lies 0.86 eV above the valence-band top.", "Each charge's spin was chosen at a k-point that splits degenerate levels, and in PBEsol unless another came close there, so a higher one may be the true one. This Y has no valence electron left to give once the defect's charge is −3, so at −1 and +1 the further holes are on the host's atoms. Only the nearest neighbours are listed, so longer bonds may be left out."], "on_the_method": {"known_error": "This sort of defect wasn't checked systematically, but donors' levels deeper than 0.1 eV were 0.4 eV from measured ones on average, and anion vacancies' 0.6 eV; formation energies were 0.5 eV off for Schottky and Frenkel pairs, nearly all in halides, and a like calculation of neutral oxygen vacancies was 0.8 eV off."}}, "run_times": {"this_property": ["Our DFT code, r²SCAN single point (42 atoms, 20 k-points): 65 s on 4 vCPUs (Intel Xeon Platinum 8259CL).", "Our DFT code, HSE06 single point with band energies (42 atoms, 12 k-points, bands at 2 k-points): 2.4 min on 32 vCPUs (AMD EPYC).", "Our DFT code, r²SCAN single point with band energies (42 atoms, 36 k-points, bands at 4 k-points): 15 s on 16 vCPUs (AMD EPYC).", "Our DFT code, r²SCAN DFPT Γ-point phonons, permittivity and Born charges with their ground state (42 atoms, 20 k-points, further k-points of its own for the field's response): 2.8 min on 16 vCPUs (AMD EPYC).", "pydefect, finite-size charge corrections, 30 runs: 2 to 4 s each on 4 vCPUs, summing to 76 s.", "Its runs, timed or not, include those on the perfect crystal, and any on an element, but not those behind its hull of competing phases."]}}